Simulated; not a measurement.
{"formula": "Mn2CuAu9", "space_group": "P4/mmm", "property": "relaxed structure and formation energy", "method": {"name": "r²SCAN", "program": "our DFT code", "known_error": "On magnetic metals in our tests, it missed measured formation enthalpies by 0.08 eV per atom and volumes by 2% on average. Its competing phases and elements may have used any of our builds. Put on one zero, their energies agreed within 0.13 meV per atom in nine of ten, but about one magnetic run in fifty ended in another state."}, "notes": ["A learned potential took the relaxation's first steps, and DFT finished it. No distortion of lower symmetry was looked for, except any that an order of spins or orbitals brings, so the crystal may be unstable against one.", "The values with spin–orbit coupling rest on a further run, with no atom moved and the spins started along c. All the others leave it out. In our tests on six compounds, our DFT code and VASP differed by 0.01 eV per atom on average in the coupling's effect on the formation energy.", "The hull is built from a list of measured and predicted phases of these elements, in the same method. Most of those were relaxed by a learned potential and then loosely by DFT, which in a few left the potential's cell as it was.", "In our tests the cohesive energies of 22 transition metals missed by 0.4 eV per atom on average, and a compound carries its elements' errors in proportion.", "The states at the Fermi level are averaged over about 0.1 eV.", "A label such as Au1 counts that element's sites, in the structure's order.", "The formation energy is relative to antiferromagnetic δ-Mn (lower in r²SCAN than its usual form), fcc Cu and fcc Au.", "Our list of phases has no other structure of this formula, so none was compared.", "r²SCAN can give a metal moments that are too large, or that the real one lacks, and can choose the wrong order."], "caution": "Some of these results are doubtful; see the notes after them.", "structure": {"cell": {"a": 4.071, "c": 12.123}, "sites": [["Mn", "2g", 0, 0, 0.3297], ["Cu", "1a", 0, 0, 0], ["Au", "1c", 0.5, 0.5, 0], ["Au", "2e", 0, 0.5, 0.5], ["Au", "2h", 0.5, 0.5, 0.3311], ["Au", "4i", 0, 0.5, 0.1628]], "relaxed_in": "r²SCAN", "before_relaxation": {"source": "a calculated one from the Alexandria database", "space_group": "P4/mmm", "cell": {"a": 4.11, "c": 12.302}, "sites": [["Mn", "2g", 0, 0, 0.3296], ["Cu", "1a", 0, 0, 0], ["Au", "1c", 0.5, 0.5, 0], ["Au", "2e", 0, 0.5, 0.5], ["Au", "2h", 0.5, 0.5, 0.3318], ["Au", "4i", 0, 0.5, 0.164]]}}, "values": {"formation_energy_eV_per_atom": -0.136, "energy_above_hull_meV_per_atom": 39, "cohesive_energy_eV_per_atom": 3.57, "band_gap_eV": 0.0, "states_at_fermi_level_per_eV_per_atom": 0.35, "unenhanced_sommerfeld_coefficient_mJ_per_K2_per_mol_of_atoms": 0.83, "density_g_per_cm3": 16.08, "volume_Å3_per_atom": 16.75, "magnetic_order": "antiferromagnetic", "kind_of_order_is_decided_in_this_method": true, "net_moment_μB_per_formula_unit": 0.0, "formation_energy_with_spin_orbit_eV_per_atom": -0.149, "band_gap_with_spin_orbit_eV": 0.0, "states_at_fermi_level_with_spin_orbit_per_eV_per_atom": 0.36, "dimensions_of_bonding": 3, "is_polar": false, "nearest_neighbours_Å": {"Au–Au": 2.84, "Cu–Au": 2.84, "Mn–Au": 2.87}, "neighbours": {"Mn": "12 Au (4 at 2.87, 4 at 2.88 and 4 at 2.90 Å) [cuboctahedron]", "Cu": "12 Au (8 at 2.84 and 4 at 2.88 Å) [cuboctahedron]", "Au1": "8 Au at 2.84 Å and 4 Cu at 2.88 Å [cuboctahedron]", "Au2": "8 Au (4 at 2.88 and 4 at 2.89 Å) and 4 Mn at 2.90 Å [cuboctahedron]", "Au3": "4 Mn at 2.88 Å and 8 Au (4 at 2.88 and 4 at 2.89 Å) [cuboctahedron]", "Au4": "2 Cu at 2.84 Å, 8 Au (2 at 2.84 and 6 at 2.88 Å) and 2 Mn at 2.87 Å [cuboctahedron]"}, "shortest_distances_of_other_pairs_Å": {"Mn–Cu": 4.0}, "lowest_mixture_of_other_formulas": [{"formula": "MnAu4", "space_group": "I4/m", "share_of_atoms": 0.833, "formation_energy_eV_per_atom": -0.199, "structure_is_from": "the Materials Project"}, {"formula": "CuAu", "space_group": "P4/mmm", "share_of_atoms": 0.167, "formation_energy_eV_per_atom": -0.055, "structure_is_from": "the Materials Project"}], "energy_above_that_mixture_meV_per_atom": 39}, "notes_on_the_results": {"notes": ["In its magnetic order, a distortion strains the crystal by up to 0.2%, which is averaged out in the structure that is given."]}, "run_times": {"relaxation_and_ground_state": ["The learned potential PET-OMat, first guess at the structure, which DFT may not use (12 atoms): 11 s on 4 vCPUs (AMD EPYC).", "Our DFT code, r²SCAN single point, 3 runs (12 atoms, spin-polarised): from 17 s to 24 s (both of those: 144 k-points, light settings) on 4 vCPUs, summing to 59 s.", "Our DFT code, r²SCAN single point, 13 runs (spin-polarised): from 12 s (24 atoms, 72 k-points, light settings) to 70 s (24 atoms, 216 k-points) on 16 vCPUs, summing to 4.2 min.", "Our DFT code, r²SCAN relaxation, 3 runs (spin-polarised): from 24 s (12 atoms, 432 k-points, 4 steps) to 5.5 min (24 atoms, 216 k-points, 5 steps) on 16 vCPUs, summing to 6.4 min.", "Our DFT code, r²SCAN single point with band energies (24 atoms, 216 k-points, bands at 117 k-points, spin-polarised): 2.1 min on 16 vCPUs (AMD EPYC).", "Our DFT code, r²SCAN single point with density of states (24 atoms, 56 k-points, 448-point k-mesh for the density of states, spin-polarised): 85 s on 16 vCPUs (Intel Xeon).", "Our DFT code, r²SCAN+SOC single point with density of states (24 atoms, 56 k-points, 448-point k-mesh for the density of states): 2.9 min on 16 vCPUs (AMD EPYC).", "Together these used 4.6 vCPU-hours."]}}